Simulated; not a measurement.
{"formula": "FeAs2O", "space_group": "Pmc2_1", "property": "dielectric response", "method": {"name": "r²SCAN+rVV10 finite displacements for the vibrations and the Born charges, by forces and Berry phases, and PBEsol+U (U = 3.5 eV on Fe) perturbation theory for the electronic permittivity, at 0 K, in its magnetic order", "program": "dft", "known_error": "In our tests on magnetic insulators, nearly all with a U, PBEsol's electronic permittivity on its own structures was typically 17% above the measured one (17 crystals, whose mean errors ran from 5 to 40%), and in CrN, where it stood in as it does here, both permittivities were about 35% above those of one measured film, but no tested crystal was made of layers or chains."}, "notes": ["The indices and the reflectance, at normal incidence, hold well below the gap and above the vibrations, and the polarisability is by Clausius and Mossotti's relation. A single permittivity is a mean over directions, and the single index and the reflectance follow from the mean electronic permittivity. The principal indices are listed lowest first, and the birefringence is their spread.", "Tensors have x along a and y in the plane of a and b, and a Born tensor is that of the atom at its site's listed position, with a row for each direction of the field. An element's sites are numbered in the structure's order.", "The listed frequencies are harmonic, at Γ and transverse, with each degenerate set given once. Stability away from Γ wasn't calculated.", "The remaining notes are on the crystal's structure and ground state.", "Without a U, the gap in r²SCAN+rVV10 of a compound with moments on an open d shell can be several times too narrow.", "r²SCAN+rVV10 can choose the wrong magnetic order, or give one to a crystal that really has none."], "caution": "Some of these results are doubtful; see the notes after them.", "values": {"static_permittivity": 12.1, "electronic_permittivity": 9.77, "ionic_permittivity": 2.38, "refractive_index": 3.12, "principal_refractive_indices": [2.811, 3.125, 3.41], "birefringence": 0.6, "reflectance_below_the_gap": 0.265, "electronic_polarisability_Å3_per_formula_unit": 13.6, "static_permittivity_tensor": [[13.7, 0, 0], [0, 9.19, 0], [0, 0, 13.6]], "electronic_permittivity_tensor": [[11.6, 0, 0], [0, 7.9, 0], [0, 0, 9.77]], "born_charges_e": [{"site": "Fe", "mean": 1.95, "tensor": [[2.97, 0, 0], [0, 1.13, 0.07], [0, -0.05, 1.77]]}, {"site": "As1", "mean": -0.72, "tensor": [[-0.72, 0, 0], [0, -0.92, 0.26], [0, -0.21, -0.52]]}, {"site": "As2", "mean": 1.32, "tensor": [[0.76, 0, 0], [0, 0.95, -0.38], [0, -1.01, 2.23]]}, {"site": "O", "mean": -2.55, "tensor": [[-3.01, 0, 0], [0, -1.16, 0.02], [0, 1.24, -3.48]]}], "infrared_active_frequencies_cm-1": [47, 50, 110, 130, 154, 169, 209, 216, 229, 243, 250, 260, 278, 286, 504, 511, 523], "permittivity_that_each_adds": [0.01, 0.18, 0.04, 0.03, 0.03, 0.1, 0.15, 0.07, 0.01, 0.04, 0.04, 0.16, 0.1, 0.02, 0.78, 0.6, 0.02], "other_optical_frequencies_cm-1": [48, 88, 242, 511], "highest_polar_longitudinal_frequency_cm-1": 562}, "structure": {"cell": {"a": 3.502, "b": 7.397, "c": 5.887}, "sites": [["Fe", "2a", 0, 0.1706, 0], ["As", "2a", 0, 0.1649, 0.4225], ["As", "2b", 0.5, 0.3431, 0.6026], ["O", "2b", 0.5, 0.2324, 0.8877]], "relaxed_in": "r²SCAN+rVV10", "starting_structure": "a calculated one from the Open Quantum Materials Database"}, "ground_state": {"method": "r²SCAN+rVV10", "program": "dft", "energy_above_hull_meV_per_atom": 327, "magnetic_order": "antiferromagnetic"}, "notes_on_the_results": {"notes": ["Perturbation theory here doesn't take r²SCAN with spin, so the electronic permittivity is PBEsol+U's, on the same structure. HSE06 gave no electronic permittivity. The response to a field didn't converge with the k-points of our usual mesh, and no finer one was run. So PBEsol stood in for HSE06, with a U of 3.5 eV on Fe. In our tests PBEsol+U's value was 8 to 34% above HSE06's in seven magnets, and 81% in one with a narrow gap, so it doesn't compare well with another crystal's in HSE06.", "Light that passes straight through the layers has indices of 3.125 and 3.410, which differ by 0.285.", "For a field straight across the layers the static permittivity is 9.19. Of the 2.38 that the ions add to the mean permittivity, 0.78 comes from the vibration at 504 cm⁻¹ (kinetic energy 89% O and 11% As) and 0.60 from that at 511 cm⁻¹ (82% O and 18% Fe). The lowest vibration that adds 0.1 or more is at 50 cm⁻¹ (60% As and 36% Fe), and adds 0.18. The polar vibrations' mean frequency, weighted by what each adds and taken over inverse squares, is 157 cm⁻¹.", "The lowest optical vibration's kinetic energy is 70% As and 23% Fe, and the highest one's 87% O and 12% As.", "In this method a strain lowers the structure's energy, so it is mechanically unstable, and these values are for it undistorted.", "With so narrow a gap the electronic permittivity can be far off.", "For comparison, the crystal was relaxed again and calculated wholly in PBEsol, with a U of 3.5 eV on Fe, without dispersion forces. Its volume there is 4.3% larger. Its gap on the k-mesh is then 1.03 eV. That gives a mean electronic permittivity of 8.95 and a static one of 11.3, with the lowest vibration at 42 cm⁻¹. That relaxation, and any run in PBEsol with phonons or Berry phases, count in this record's times, but not in its values.", "A separate calculation in HSE06, on the structure that is given, and free to go on to a finer k-mesh, gave a mean electronic permittivity of 7.78."]}, "run_times": {"this_property": ["r²SCAN+rVV10 finite-difference Γ-point phonons with their ground state (16 atoms, 120 k-points, spin-polarised): 11 min on 16 vCPUs (Intel Xeon).", "r²SCAN+rVV10 single point with Berry-phase polarisation, 17 runs (16 atoms, 252 k-points, spin-polarised): 21 s to 3.4 min each on 16 vCPUs, summing to 35 min.", "HSE06 single point (16 atoms, 36 k-points, spin-polarised): 90 s on 16 vCPUs (Intel Xeon).", "HSE06 DFPT permittivity and Born charges with their ground state (16 atoms, 36 k-points, spin-polarised): 78 min on 32 vCPUs (Intel Xeon).", "PBEsol+U single point, 7 runs (16 atoms, spin-polarised): from 5 s (16 k-points, light settings) to 62 s (120 k-points) on 4 vCPUs, summing to 2.2 min.", "PBEsol+U search for the lowest filling of the orbitals, 3 runs (16 atoms, 12 k-points, spin-polarised, light settings): 13 to 39 s each on 4 vCPUs, summing to 76 s.", "PBEsol+U single point with band energies, 6 runs (16 atoms, 120 k-points, spin-polarised): from 14 s (bands at 23 k-points) to 35 s (bands at 96 k-points) on 16 vCPUs, summing to 2.1 min.", "PBEsol+U DFPT permittivity and Born charges with their ground state (16 atoms, 90 k-points, further k-points of its own for the field's response, spin-polarised): 4.2 min on 16 vCPUs (Intel Xeon).", "PBEsol+U relaxation, 2 runs (16 atoms, spin-polarised): 14 s (120 k-points, 2 steps) and 28 s (75 k-points, 10 steps) on 16 vCPUs (AMD EPYC).", "PBEsol+U DFPT Γ-point phonons, permittivity and Born charges with their ground state (16 atoms, 80 k-points, 252-point k-mesh for the density and further k-points of its own for the field's response, spin-polarised): 5.5 min on 32 vCPUs (Intel Xeon).", "Together these used 60 vCPU-hours."]}}